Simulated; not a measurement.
{"formula": "C13H15N3O2S", "space_group": "P-1", "property": "relaxed structure and formation energy", "method": {"name": "r²SCAN+rVV10", "program": "dft", "known_error": "On molecular and organic crystals with hydrogen in our tests, none with a Hubbard U, it put 14 formation energies 0.1 eV per atom below their measured enthalpies, and made volumes 5% too small, on average. Its competing phases and elements may have used any of our builds. Put on one zero, their energies agreed within 0.13 meV per atom in nine of ten, but about one magnetic run in fifty ended in another state."}, "notes": ["The hull is built from a list of measured and predicted phases of these elements, in the same method. Most of those were relaxed by a learned potential and then loosely by DFT, which in a few left the potential's cell as it was.", "The formation energy leaves out zero-point energy, which matters with so much hydrogen, and in our tests those of compounds rich in N–H bonds lay 0.06 to 0.19 eV per atom below their measured enthalpies.", "The cohesive energy is relative to free atoms, and not to free molecules.", "An organic compound can lie far above the hull and still keep, since its bonds change only over high barriers.", "The groups are judged by their atoms' distances, and leave out bonds to metals.", "A label such as C1 counts that element's sites, in the structure's order.", "The formation energy is relative to graphite, H₂ molecules, O₂ molecules, N₂ molecules and orthorhombic S₈.", "Our list of phases has no other structure of this formula, so none was compared.", "In a crystal of molecules, the gap in r²SCAN+rVV10 was typically 35 to 45% narrower than by G₀W₀ in our tests."], "values": {"formation_energy_eV_per_atom": -0.157, "energy_above_hull_meV_per_atom": 198, "cohesive_energy_eV_per_atom": 4.82, "band_gap_eV": 3.59, "gap_is_direct": false, "least_direct_gap_eV": 3.66, "density_g_per_cm3": 1.46, "volume_Å3_per_atom": 9.28, "magnetic_order": "none", "covalent_groups_of_non_metals_per_formula_unit": {"C13H15N3O2S": 1}, "dimensions_of_bonding": 0, "is_polar": false, "nearest_neighbours_Å": {"H–N": 1.02, "C–H": 1.08, "C–N": 1.32, "C–C": 1.39, "O–S": 1.43}, "neighbours": {"C1, C3 and C8": "3 H at 1.09 to 1.10 Å and 1 C at 1.49 to 1.50 Å", "C2, C4, C7, C10 and C12": "1 H at 1.08 Å and 2 C at 1.39 Å (C–C–C 119 to 121°)", "C5": "3 C (2 at 1.40 and 1 at 1.50 Å)", "C6 and C9": "1 N at 1.34 Å and 2 C at 1.40 to 1.50 Å", "C11": "3 N (1 at 1.32, 1 at 1.33 and 1 at 1.40 Å)", "C13": "2 C at 1.39 Å (122° apart) and 1 S at 1.75 Å", "H1, H2, H3, H4, H5, H6, H7, H8, H9, H10, H11, H12, H13 and H15": "1 C at 1.08 to 1.10 Å", "H14": "1 N at 1.02 Å, facing 1 O at 1.93 Å (N–H···O 154°)", "O1 and O2": "1 S at 1.43 to 1.45 Å", "N1 and N2": "2 C at 1.32 to 1.34 Å (116° apart)", "N3": "1 H at 1.02 Å, 1 C at 1.40 Å and 1 S at 1.65 Å (C–N–S 126°)", "S": "2 O at 1.43 and 1.45 Å (119° apart), 1 N at 1.65 Å and 1 C at 1.75 Å"}, "lowest_mixture_of_other_formulas": [{"formula": "C", "share_of_atoms": 0.382}, {"formula": "(NH4)2S", "space_group": "Fm-3m", "share_of_atoms": 0.324, "formation_energy_eV_per_atom": -0.377, "structure_is_from": "OQMD"}, {"formula": "NH3·H2O", "space_group": "Pbca", "share_of_atoms": 0.206, "formation_energy_eV_per_atom": -0.675}, {"formula": "H2O", "space_group": "R-3", "share_of_atoms": 0.088, "formation_energy_eV_per_atom": -1.067, "structure_is_from": "the Materials Project"}], "energy_above_that_mixture_meV_per_atom": 198}, "structure": {"cell": {"a": 7.517, "b": 8.529, "c": 10.678, "alpha": 82.42, "beta": 71.62, "gamma": 76.83}, "sites": [["C", "2i", 0.0784, 0.4799, 0.2416], ["C", "2i", 0.1278, 0.0259, 0.6104], ["C", "2i", 0.1228, 0.776, 0.0571], ["C", "2i", 0.1421, 0.1751, 0.5414], ["C", "2i", 0.1823, 0.4713, 0.0971], ["C", "2i", 0.2032, 0.6094, 0.0109], ["C", "2i", 0.2515, 0.9556, 0.6841], ["C", "2i", 0.2421, 0.1678, 0.1228], ["C", "2i", 0.2631, 0.3224, 0.0413], ["C", "2i", 0.282, 0.2543, 0.545], ["C", "2i", 0.3714, 0.4497, 0.8416], ["C", "2i", 0.3898, 0.0353, 0.6908], ["C", "2i", 0.4043, 0.1831, 0.6202], ["H", "2i", 0.0324, 0.593, 0.7275], ["H", "2i", -0.0328, 0.7952, 0.0998], ["H", "2i", 0.0168, 0.9658, 0.6082], ["H", "2i", 0.011, 0.6031, 0.2671], ["H", "2i", 0.0413, 0.2314, 0.4874], ["H", "2i", 0.0974, 0.1461, 0.1419], ["H", "2i", 0.158, 0.8646, 0.9745], ["H", "2i", 0.1769, 0.4342, 0.3008], ["H", "2i", 0.1808, 0.7961, 0.1342], ["H", "2i", 0.2423, 0.8387, 0.737], ["H", "2i", 0.293, 0.3717, 0.4936], ["H", "2i", 0.3429, 0.0663, 0.0719], ["H", "2i", 0.2613, 0.1716, 0.2194], ["H", "2i", 0.4357, 0.5435, 0.6482], ["H", "2i", 0.4852, -0.0151, 0.7497], ["O", "2i", 0.2963, 0.8214, 0.3063], ["O", "2i", 0.3347, 0.6505, 0.5065], ["N", "2i", 0.2981, 0.598, 0.882], ["N", "2i", 0.3588, 0.3108, 0.9124], ["N", "2i", 0.4738, 0.4456, 0.7072], ["S", "2i", 0.4185, 0.7171, 0.3746]], "relaxed_in": "r²SCAN+rVV10", "before_relaxation": {"source": "a measured one from the Crystallography Open Database", "space_group": "P-1", "cell": {"a": 7.701, "b": 8.831, "c": 10.849, "alpha": 83.89, "beta": 70.97, "gamma": 78.12}, "sites": [["C", "2i", 0.0963, 0.4816, 0.2355], ["C", "2i", 0.134, 0.0305, 0.6171], ["C", "2i", 0.135, 0.7629, 0.0559], ["C", "2i", 0.146, 0.171, 0.551], ["C", "2i", 0.1961, 0.4712, 0.0911], ["C", "2i", 0.2131, 0.6018, 0.0084], ["C", "2i", 0.2557, 0.9677, 0.6847], ["C", "2i", 0.2637, 0.179, 0.1117], ["C", "2i", 0.2745, 0.3295, 0.0347], ["C", "2i", 0.2814, 0.2509, 0.5519], ["C", "2i", 0.3741, 0.4506, 0.8377], ["C", "2i", 0.3914, 0.0473, 0.6876], ["C", "2i", 0.4028, 0.1874, 0.621], ["H", "2i", 0.003, 0.5768, 0.7401], ["H", "2i", 0.0034, 0.7721, 0.1005], ["H", "2i", 0.0422, 0.9772, 0.616], ["H", "2i", 0.0454, 0.588, 0.256], ["H", "2i", 0.0624, 0.2126, 0.5054], ["H", "2i", 0.1351, 0.1715, 0.1549], ["H", "2i", 0.1552, 0.8361, 0.983], ["H", "2i", 0.1828, 0.4401, 0.2826], ["H", "2i", 0.1964, 0.7835, 0.1148], ["H", "2i", 0.2474, 0.8718, 0.7285], ["H", "2i", 0.2909, 0.346, 0.5067], ["H", "2i", 0.3223, 0.0949, 0.0542], ["H", "2i", 0.3268, 0.1738, 0.1756], ["H", "2i", 0.4719, 0.5314, 0.6595], ["H", "2i", 0.4737, 0.0061, 0.7342], ["O", "2i", 0.3031, 0.8058, 0.3144], ["O", "2i", 0.3446, 0.6505, 0.5081], ["N", "2i", 0.3026, 0.5927, 0.8792], ["N", "2i", 0.365, 0.3177, 0.9053], ["N", "2i", 0.4694, 0.4444, 0.7034], ["S", "2i", 0.4239, 0.711, 0.378]]}}, "measured": ["Measured at 294 K: a = 7.701 Å, b = 8.831 Å, c = 10.849 Å, α = 83.89°, β = 70.97° and γ = 78.12° (Li and Yang, Acta Crystallographica E, 2006; COD 2210370). The relaxed volume is 7.4% smaller. In the measured cell, the relaxed fractional coordinates put every atom but H within 0.21 Å of its measured place, and every H within 0.58 Å. A measured place of H is often rough, above all where it was found with X-rays, which hardly see H and put it too near the atom that it is bonded to."], "notes_on_the_results": {"notes": ["DFT reaches this structure both by itself and after a learned potential has taken the relaxation's first steps. No distortion of lower symmetry was looked for, except any that an order of spins or orbitals brings, so the crystal may be unstable against one.", "Its volume ends 7% smaller than in the measured structure from which it began. The calculation leaves out thermal and zero-point expansion.", "The strongest bonds, judged by their lengths, form separate C₁₃H₁₅O₂N₃S groups, and the shortest contact between those is H–O at 1.93 Å. Between atoms other than H it is O–N at 2.89 Å.", "No moments survive from a start with parallel spins.", "The band gap is indirect, from the zone-boundary point k = (0.5, 0.5, 0) to the zone-boundary point k = (0, 0, 0.5). The least direct gap lies at the zone-boundary point k = (0.5, 0, 0.5). Here k is in the reciprocal axes of the conventional cell."]}, "run_times": {"relaxation_and_ground_state": ["The learned potential PET-MAD, first guess at the structure, which DFT may not use (68 atoms): 57 s on 4 vCPUs (AMD EPYC).", "r²SCAN+rVV10 single point, 2 runs (68 atoms, 18 k-points, spin-polarised): 16 to 20 s each on 16 vCPUs (Intel Xeon).", "r²SCAN+rVV10 relaxation, 4 runs (68 atoms): from 13 s (18 k-points, 2 steps) to 53 s (18 k-points, 16 steps) on 16 vCPUs, summing to 2.1 min.", "r²SCAN+rVV10 single point with band energies, 2 runs (68 atoms, 18 k-points): 13 s (bands at 59 k-points) and 43 s (bands at 78 k-points) on 16 vCPUs.", "Together these used 61 vCPU-minutes."]}}